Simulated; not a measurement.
{"formula": "Sr2Sc2O5", "space_group": "C2/m", "property": "dielectric response", "method": {"name": "r²SCAN perturbation theory, at 0 K", "program": "dft", "known_error": "In our tests against measurements, in r²SCAN, electronic permittivities under 5, in transition metals' compounds, were typically 10% off (4 crystals), and static ones under 20 were 4% off (85, mostly measured at room temperature)."}, "notes": ["The indices and the reflectance, at normal incidence, hold well below the gap and above the vibrations, and the polarisability is by Clausius and Mossotti's relation. A single permittivity is a mean over directions, and the single index and the reflectance follow from the mean electronic permittivity. The principal indices are listed lowest first, and the birefringence is their spread.", "Tensors have x along a and y in the plane of a and b, and a Born tensor is that of the atom at its site's listed position, with a row for each direction of the field. An element's sites are numbered in the structure's order.", "The listed frequencies are harmonic, at Γ and transverse, with each degenerate set given once. Stability away from Γ wasn't calculated.", "The remaining notes are on the crystal's structure and ground state.", "The gap in r²SCAN is typically 20 to 30% too narrow, by our tests."], "structure": {"cell": {"a": 11.486, "b": 4.15, "c": 6.101, "beta": 114.1}, "sites": [["Sr", "4i", 0.3861, 0, 0.6888], ["Sc", "4i", 0.1429, 0, 0.8654], ["O", "2a", 0, 0, 0], ["O", "4i", 0.1483, 0, 0.5502], ["O", "4i", 0.3387, 0, 0.0712]], "relaxed_in": "r²SCAN", "starting_structure": "a calculated one from the Alexandria database"}, "values": {"static_permittivity": 13.4, "electronic_permittivity": 3.73, "ionic_permittivity": 9.65, "refractive_index": 1.93, "principal_refractive_indices": [1.902, 1.924, 1.965], "birefringence": 0.063, "reflectance_below_the_gap": 0.101, "electronic_polarisability_Å3_per_formula_unit": 15.1, "static_permittivity_tensor": [[13.4, 0, 1.2], [0, 13.5, 0], [1.2, 0, 13.2]], "electronic_permittivity_tensor": [[3.79, 0, -0.11], [0, 3.7, 0], [-0.11, 0, 3.69]], "born_charges_e": [{"site": "Sr", "mean": 2.46, "tensor": [[2.35, 0, 0.06], [0, 2.51, 0], [0.02, 0, 2.52]]}, {"site": "Sc", "mean": 3.47, "tensor": [[3.58, 0, -0.37], [0, 3.67, 0], [-0.36, 0, 3.16]]}, {"site": "O1", "mean": -2.51, "tensor": [[-3.4, 0, 0.65], [0, -2.09, 0], [0.68, 0, -2.06]]}, {"site": "O2", "mean": -2.31, "tensor": [[-2.07, 0, 0.41], [0, -1.93, 0], [0.36, 0, -2.93]]}, {"site": "O3", "mean": -2.36, "tensor": [[-2.16, 0, -0.43], [0, -3.21, 0], [-0.35, 0, -1.71]]}], "infrared_active_frequencies_cm-1": [103, 157, 170, 201, 279, 295, 328, 387, 423, 459, 498, 609], "permittivity_that_each_adds": [0.06, 0.7, 2.48, 1.25, 0.12, 1.28, 0.55, 1.28, 0.3, 0.73, 0.78, 0.12], "other_optical_frequencies_cm-1": [123, 125, 159, 242, 258, 264, 325, 338, 383, 452, 522, 605], "highest_polar_longitudinal_frequency_cm-1": 719}, "ground_state": {"method": "r²SCAN", "program": "dft", "energy_above_hull_meV_per_atom": 92, "magnetic_order": "none"}, "notes_on_the_results": {"notes": ["Of the 9.65 that the ions add to the mean permittivity, 2.48 comes from the vibration at 170 cm⁻¹ (kinetic energy 74% O and 24% Sr), 1.28 from that at 387 cm⁻¹ (54% O and 45% Sc) and 1.28 from that at 295 cm⁻¹ (73% O and 27% Sc). The lowest vibration that adds 0.1 or more is at 157 cm⁻¹ (43% Sr, 32% Sc and 25% O), and adds 0.70. The polar vibrations' mean frequency, weighted by what each adds and taken over inverse squares, is 229 cm⁻¹.", "The lowest optical vibration's kinetic energy is 42% O, 33% Sc and 25% Sr, and the highest one's 95% O.", "The structure's symmetry forbids piezoelectricity."]}, "run_times": {"this_property": ["r²SCAN DFPT Γ-point phonons, permittivity and Born charges with their ground state (9 atoms, 72 k-points, further k-points of its own for the field's response): 18 s on 16 vCPUs (AMD EPYC)."]}}